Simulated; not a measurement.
{"formula": "Ho(OH)S", "space_group": "P2_1/m", "property": "band gap", "method": {"name": "HSE06, without phonons or spin–orbit coupling", "program": "our DFT code", "known_error": "In our tests on six semiconductors with 4f electrons in the core, HSE06's gap was narrower than the measured one, mostly an edge of absorption, by 0.35 eV on average and by up to 0.6."}, "notes": ["HSE06's band edges were sought on its k-mesh, at points where the ground state's bands lie at or near their edges, and where its own levels pointed to a narrower gap. So a place that symmetry doesn't fix is usually taken from those bands, and is only rough.", "Real 4f levels can lie within the gap, and absorb light below it.", "Coordinates of k are in the reciprocal axes of the conventional cell.", "The remaining notes are on the crystal's structure and ground state.", "Ho is calculated as trivalent, with its 4f electrons held in the core, so their moment and levels are left out. Its PAW file is pslibrary's, regenerated with an added f projector that was set by agreement with VASP."], "structure": {"cell": {"a": 5.418, "b": 3.892, "c": 6.283, "beta": 113.63}, "sites": [["Ho", "2e", 0.1483, 0.25, 0.2843], ["O", "2e", 0.8203, 0.25, 0.909], ["H", "2e", 0.6348, 0.25, 0.8935], ["S", "2e", 0.6928, 0.25, 0.3674]], "relaxed_in": "r²SCAN", "starting_structure": "a calculated one, made by putting other elements into a structure from the Materials Project or the Crystallography Open Database and relaxing it with the learned potential PET-OMat"}, "values": {"band_gap_eV": 3.69, "gap_type": "indirect", "valence_top_at": "zone-boundary point k = (0, 0, 0.5)", "conduction_bottom_at": "near k = (0, 0.33, 0)", "least_direct_gap_eV": 4.24, "least_direct_gap_at": "near k = (0.06, 0.29, −0.01)"}, "ground_state": {"method": "r²SCAN", "program": "our DFT code", "energy_above_hull_meV_per_atom": 3, "band_gap_eV": 3.06, "magnetic_order_without_4f_moments": "none"}, "run_times": {"this_property": ["Our DFT code, HSE06 single point with band energies (8 atoms, 48 k-points, bands at 4 k-points): 24 s on 16 vCPUs (Intel Xeon)."]}}